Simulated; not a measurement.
{"material": "amorphous B₂Ba₂O₅ on GaN", "family": "amorphous insulators on GaN and silicon carbide", "design": {"channel": "GaN", "host": "Ba", "guest": "B", "share": 0.5, "nitrogen": 0}, "what": "one periodic stack of amorphous B₂Ba₂O₅ and GaN(0001), with two interfaces", "formula": "Ba26Ga120B26H18N120O74", "method": "Quenched from the melt with the learned potential PET-MAD, and partly relaxed in r²SCAN with the channel's inner planes held. The barriers use this stack's line-up, HSE06 edges for the channel, and dielectric-dependent PBE0 edges for the vibrating glass. The channel is two mirrored halves, whose backs are capped with hydrogen and face each other across a gap.", "check_against_measurements": {"summary": "Barriers for holes were compared with 18 photoemission values from three groups, mostly of simple oxides on GaN. A change of insulator within one group's values was 0.63 eV off, against 1.03 eV for predicting no change, but among the metal oxides alone it was hardly better than predicting no change. Barriers for electrons failed the same check (1.6 eV off, no better than no change), and oxynitrides, the interface's own dipole and the other properties are unchecked.", "properties": {"barrier for holes": {"bar": "missed, with an error in a change of 0.63 eV, where 0.5 was allowed and predicting no change gives 1.03", "least_change_taken_as_resolved": "0.65 eV"}}, "failed": {"barrier for electrons": "an error in a change of 1.63 eV, against a bar of 0.50 and 1.60 for predicting no change"}}, "known_limit": "Against 12 measured cases on GaN and SiC, ten of this method's conduction edges were within about 0.8 eV, as often high as low. MgO's was about 3 eV too low, and that of an oxide of Al and Ti 1.5 eV too high. So a change in the barrier for electrons between insulators was no better than predicting none.", "caveats": ["By our own rule, a cell is partly crystallised if its cations' strongest Bragg peak is over half a perfect crystal's. Glassy ones have 0.15 to 0.4 of it, and some lie between.", "The hybrid's gaps of these glasses can miss those of real films by about 2 eV either way. Silica's is 9.9 eV against a measured 8.9 (Afanas'ev and Stesmans, 2000), and MgO's barriers on GaN are 2.3 eV for holes and 0.1 for electrons, against a measured 1.2 and 2.8 (Supardan and colleagues, 2019)."], "quench_ps": 13.8, "partly_crystallised": false, "strongest_bragg_peak_of_the_cations": 0.148, "barriers_ev": {"electrons": 3.381, "holes": -0.58}, "r2scan_gap_at_one_k_point_ev": 0.162, "largest_force_left_ev_angstrom": 0.251, "structure_from_learned_potential": {"lattice_angstrom": [[9.567, 5.524, 0.0], [-9.567, 5.524, 0.0], [0.0, 0.0, 51.748]], "sites_fractional": [["Ga", 0.0032, 0.5022, 0.5426], ["Ga", 0.1768, 0.8584, 0.5423], ["Ga", 0.9954, 0.9947, 0.5428], ["Ga", 0.161, 0.3346, 0.5423], ["Ga", 0.3331, 0.6713, 0.5421], ["Ga", 0.3192, 0.1462, 0.5419], ["Ga", 0.4989, 0.4986, 0.5361], ["Ga", 0.6666, 0.8362, 0.5422], ["Ga", 0.5038, 0.9986, 0.5408], ["Ga", 0.6685, 0.3287, 0.5432], ["Ga", 0.8406, 0.6705, 0.5428], ["Ga", 0.8316, 0.1705, 0.5416], ["N", 0.1678, 0.6775, 0.5317], ["N", 0.346, 0.0027, 0.5267], ["N", 0.162, 0.1679, 0.5309], ["N", 0.3315, 0.5011, 0.5304], ["N", 0.5007, 0.8305, 0.5282], ["N", 0.4942, 0.3262, 0.5325], ["N", 0.669, 0.667, 0.5309], ["N", 0.832, 0.0022, 0.5301], ["N", 0.6655, 0.1659, 0.5286], ["N", 0.8335, 0.5003, 0.5311], ["N", 0.0015, 0.8349, 0.5289], ["N", 0.9992, 0.336, 0.5289], ["Ga", 0.1667, 0.6689, 0.4928], ["Ga", 0.3348, 0.9995, 0.4905], ["Ga", 0.1653, 0.1666, 0.4925], ["Ga", 0.3312, 0.5003, 0.4915], ["Ga", 0.5001, 0.8335, 0.4914], ["Ga", 0.4994, 0.3298, 0.4921], ["Ga", 0.6692, 0.6692, 0.4917], ["Ga", 0.8334, 0.0008, 0.4923], ["Ga", 0.6662, 0.1658, 0.4916], ["Ga", 0.8338, 0.5001, 0.4927], ["Ga", 0.0008, 0.8339, 0.4918], ["Ga", 0.9993, 0.3333, 0.4917], ["N", 0.0, 0.5, 0.4796], ["N", 0.1667, 0.8333, 0.4796], ["N", 0.0, 0.0, 0.4796], ["N", 0.1667, 0.3333, 0.4796], ["N", 0.3333, 0.6667, 0.4796], ["N", 0.3333, 0.1667, 0.4796], ["N", 0.5, 0.5, 0.4796], ["N", 0.6667, 0.8333, 0.4796], ["N", 0.5, 0.0, 0.4796], ["N", 0.6667, 0.3333, 0.4796], ["N", 0.8333, 0.6667, 0.4796], ["N", 0.8333, 0.1667, 0.4796], ["Ga", 0.0, 0.5, 0.4418], ["Ga", 0.1667, 0.8333, 0.4418], ["Ga", 0.0, 0.0, 0.4418], ["Ga", 0.1667, 0.3333, 0.4418], ["Ga", 0.3333, 0.6667, 0.4418], ["Ga", 0.3333, 0.1667, 0.4418], ["Ga", 0.5, 0.5, 0.4418], ["Ga", 0.6667, 0.8333, 0.4418], ["Ga", 0.5, 0.0, 0.4418], ["Ga", 0.6667, 0.3333, 0.4418], ["Ga", 0.8333, 0.6667, 0.4418], ["Ga", 0.8333, 0.1667, 0.4418], ["N", 0.1667, 0.6667, 0.4294], ["N", 0.3333, 1.0, 0.4294], ["N", 0.1667, 0.1667, 0.4294], ["N", 0.3333, 0.5, 0.4294], ["N", 0.5, 0.8333, 0.4294], ["N", 0.5, 0.3333, 0.4294], ["N", 0.6667, 0.6667, 0.4294], ["N", 0.8333, 1.0, 0.4294], ["N", 0.6667, 0.1667, 0.4294], ["N", 0.8333, 0.5, 0.4294], ["N", 0.0, 0.8333, 0.4294], ["N", 1.0, 0.3333, 0.4294], ["Ga", 0.1667, 0.6667, 0.3916], ["Ga", 0.3333, 1.0, 0.3916], ["Ga", 0.1667, 0.1667, 0.3916], ["Ga", 0.3333, 0.5, 0.3916], ["Ga", 0.5, 0.8333, 0.3916], ["Ga", 0.5, 0.3333, 0.3916], ["Ga", 0.6667, 0.6667, 0.3916], ["Ga", 0.8333, 1.0, 0.3916], ["Ga", 0.6667, 0.1667, 0.3916], ["Ga", 0.8333, 0.5, 0.3916], ["Ga", 0.0, 0.8333, 0.3916], ["Ga", 1.0, 0.3333, 0.3916], ["N", 0.0, 0.5, 0.3793], ["N", 0.1667, 0.8333, 0.3793], ["N", 0.0, 0.0, 0.3793], ["N", 0.1667, 0.3333, 0.3793], ["N", 0.3333, 0.6667, 0.3793], ["N", 0.3333, 0.1667, 0.3793], ["N", 0.5, 0.5, 0.3793], ["N", 0.6667, 0.8333, 0.3793], ["N", 0.5, 0.0, 0.3793], ["N", 0.6667, 0.3333, 0.3793], ["N", 0.8333, 0.6667, 0.3793], ["N", 0.8333, 0.1667, 0.3793], ["Ga", 0.0, 0.5, 0.3414], ["Ga", 0.1667, 0.8333, 0.3414], ["Ga", 0.0, 0.0, 0.3414], ["Ga", 0.1667, 0.3333, 0.3414], ["Ga", 0.3333, 0.6667, 0.3414], ["Ga", 0.3333, 0.1667, 0.3414], ["Ga", 0.5, 0.5, 0.3414], ["Ga", 0.6667, 0.8333, 0.3414], ["Ga", 0.5, 0.0, 0.3414], ["Ga", 0.6667, 0.3333, 0.3414], ["Ga", 0.8333, 0.6667, 0.3414], ["Ga", 0.8333, 0.1667, 0.3414], ["N", 0.1667, 0.6667, 0.3291], ["N", 0.3333, 1.0, 0.3291], ["N", 0.1667, 0.1667, 0.3291], ["N", 0.3333, 0.5, 0.3291], ["N", 0.5, 0.8333, 0.3291], ["N", 0.5, 0.3333, 0.3291], ["N", 0.6667, 0.6667, 0.3291], ["N", 0.8333, 1.0, 0.3291], ["N", 0.6667, 0.1667, 0.3291], ["N", 0.8333, 0.5, 0.3291], ["N", 0.0, 0.8333, 0.3291], ["N", 1.0, 0.3333, 0.3291], ["H", 0.3333, 1.0, 0.3094], ["H", 0.1667, 0.1667, 0.3094], ["H", 0.3333, 0.5, 0.3094], ["H", 0.5, 0.8333, 0.3094], ["H", 0.6667, 0.6667, 0.3094], ["H", 0.6667, 0.1667, 0.3094], ["H", 0.8333, 0.5, 0.3094], ["H", 0.0, 0.8333, 0.3094], ["H", 1.0, 0.3333, 0.3094], ["Ga", 0.9977, 0.4987, 0.002], ["Ga", 0.1707, 0.8344, 0.0008], ["Ga", 0.002, 0.9969, 0.9994], ["Ga", 0.1765, 0.3359, 0.9976], ["Ga", 0.3336, 0.6629, 0.0016], ["Ga", 0.3373, 0.1657, 0.9993], ["Ga", 0.4984, 0.496, 0.9994], ["Ga", 0.6593, 0.8245, 0.9993], ["Ga", 0.502, 0.9987, 0.002], ["Ga", 0.6757, 0.3384, 0.999], ["Ga", 0.8392, 0.6738, 0.9988], ["Ga", 0.8359, 0.1645, 0.0063], ["N", 0.1669, 0.6652, 0.0123], ["N", 0.3374, 0.0005, 0.0135], ["N", 0.1691, 0.1662, 0.0109], ["N", 0.3347, 0.4983, 0.0132], ["N", 0.4999, 0.8331, 0.0132], ["N", 0.5049, 0.3311, 0.0113], ["N", 0.6668, 0.6636, 0.0115], ["N", 0.8299, 0.9935, 0.0115], ["N", 0.669, 0.1667, 0.0122], ["N", 0.8342, 0.5056, 0.0129], ["N", 0.0059, 0.8351, 0.0129], ["N", 0.0055, 0.3309, 0.0119], ["Ga", 0.1671, 0.6673, 0.0504], ["Ga", 0.3333, 0.0002, 0.0507], ["Ga", 0.1673, 0.1669, 0.0494], ["Ga", 0.3337, 0.4993, 0.0504], ["Ga", 0.5002, 0.8332, 0.0507], ["Ga", 0.5006, 0.3331, 0.0496], ["Ga", 0.6667, 0.6656, 0.0496], ["Ga", 0.8328, 0.997, 0.0505], ["Ga", 0.6655, 0.1672, 0.051], ["Ga", 0.8328, 0.5014, 0.0503], ["Ga", 0.0006, 0.833, 0.0503], ["Ga", 0.0032, 0.3346, 0.0507], ["N", 0.0, 0.5, 0.0626], ["N", 0.1667, 0.8333, 0.0626], ["N", 0.0, 0.0, 0.0626], ["N", 0.1667, 0.3333, 0.0626], ["N", 0.3333, 0.6667, 0.0626], ["N", 0.3333, 0.1667, 0.0626], ["N", 0.5, 0.5, 0.0626], ["N", 0.6667, 0.8333, 0.0626], ["N", 0.5, 0.0, 0.0626], ["N", 0.6667, 0.3333, 0.0626], ["N", 0.8333, 0.6667, 0.0626], ["N", 0.8333, 0.1667, 0.0626], ["Ga", 0.0, 0.5, 0.1004], ["Ga", 0.1667, 0.8333, 0.1004], ["Ga", 0.0, 0.0, 0.1004], ["Ga", 0.1667, 0.3333, 0.1004], ["Ga", 0.3333, 0.6667, 0.1004], ["Ga", 0.3333, 0.1667, 0.1004], ["Ga", 0.5, 0.5, 0.1004], ["Ga", 0.6667, 0.8333, 0.1004], ["Ga", 0.5, 0.0, 0.1004], ["Ga", 0.6667, 0.3333, 0.1004], ["Ga", 0.8333, 0.6667, 0.1004], ["Ga", 0.8333, 0.1667, 0.1004], ["N", 0.1667, 0.6667, 0.1127], ["N", 0.3333, 1.0, 0.1127], ["N", 0.1667, 0.1667, 0.1127], ["N", 0.3333, 0.5, 0.1127], ["N", 0.5, 0.8333, 0.1127], ["N", 0.5, 0.3333, 0.1127], ["N", 0.6667, 0.6667, 0.1127], ["N", 0.8333, 1.0, 0.1127], ["N", 0.6667, 0.1667, 0.1127], ["N", 0.8333, 0.5, 0.1127], ["N", 0.0, 0.8333, 0.1127], ["N", 1.0, 0.3333, 0.1127], ["Ga", 0.1667, 0.6667, 0.1506], ["Ga", 0.3333, 1.0, 0.1506], ["Ga", 0.1667, 0.1667, 0.1506], ["Ga", 0.3333, 0.5, 0.1506], ["Ga", 0.5, 0.8333, 0.1506], ["Ga", 0.5, 0.3333, 0.1506], ["Ga", 0.6667, 0.6667, 0.1506], ["Ga", 0.8333, 1.0, 0.1506], ["Ga", 0.6667, 0.1667, 0.1506], ["Ga", 0.8333, 0.5, 0.1506], ["Ga", 0.0, 0.8333, 0.1506], ["Ga", 1.0, 0.3333, 0.1506], ["N", 0.0, 0.5, 0.1629], ["N", 0.1667, 0.8333, 0.1629], ["N", 0.0, 0.0, 0.1629], ["N", 0.1667, 0.3333, 0.1629], ["N", 0.3333, 0.6667, 0.1629], ["N", 0.3333, 0.1667, 0.1629], ["N", 0.5, 0.5, 0.1629], ["N", 0.6667, 0.8333, 0.1629], ["N", 0.5, 0.0, 0.1629], ["N", 0.6667, 0.3333, 0.1629], ["N", 0.8333, 0.6667, 0.1629], ["N", 0.8333, 0.1667, 0.1629], ["Ga", 0.0, 0.5, 0.2008], ["Ga", 0.1667, 0.8333, 0.2008], ["Ga", 0.0, 0.0, 0.2008], ["Ga", 0.1667, 0.3333, 0.2008], ["Ga", 0.3333, 0.6667, 0.2008], ["Ga", 0.3333, 0.1667, 0.2008], ["Ga", 0.5, 0.5, 0.2008], ["Ga", 0.6667, 0.8333, 0.2008], ["Ga", 0.5, 0.0, 0.2008], ["Ga", 0.6667, 0.3333, 0.2008], ["Ga", 0.8333, 0.6667, 0.2008], ["Ga", 0.8333, 0.1667, 0.2008], ["N", 0.1667, 0.6667, 0.2131], ["N", 0.3333, 1.0, 0.2131], ["N", 0.1667, 0.1667, 0.2131], ["N", 0.3333, 0.5, 0.2131], ["N", 0.5, 0.8333, 0.2131], ["N", 0.5, 0.3333, 0.2131], ["N", 0.6667, 0.6667, 0.2131], ["N", 0.8333, 1.0, 0.2131], ["N", 0.6667, 0.1667, 0.2131], ["N", 0.8333, 0.5, 0.2131], ["N", 0.0, 0.8333, 0.2131], ["N", 1.0, 0.3333, 0.2131], ["H", 0.3333, 1.0, 0.2328], ["H", 0.1667, 0.1667, 0.2328], ["H", 0.3333, 0.5, 0.2328], ["H", 0.5, 0.8333, 0.2328], ["H", 0.6667, 0.6667, 0.2328], ["H", 0.6667, 0.1667, 0.2328], ["H", 0.8333, 0.5, 0.2328], ["H", 0.0, 0.8333, 0.2328], ["H", 1.0, 0.3333, 0.2328], ["O", 0.5618, 0.122, 0.875], ["O", 0.7227, 0.2126, 0.6154], ["B", 0.8554, 0.3881, 0.9536], ["O", 0.1964, 0.4027, 0.6537], ["Ba", 0.8826, 0.6256, 0.7802], ["O", 0.3477, 0.6696, 0.9661], ["O", 0.0614, 0.7946, 0.6657], ["B", 0.0865, 0.4201, 0.5893], ["O", 0.977, 0.4758, 0.9675], ["O", 0.2047, 0.8837, 0.6284], ["Ba", 0.3893, 0.5732, 0.6229], ["O", 0.9331, 0.947, 0.5767], ["Ba", 0.9185, 0.1408, 0.9148], ["B", 0.9306, 0.8491, 0.9519], ["Ba", 0.2693, 0.5194, 0.7929], ["B", 0.7391, 0.2378, 0.59], ["Ba", 0.0807, 0.5119, 0.856], ["O", 0.8715, 0.3625, 0.9291], ["O", 0.7461, 0.5182, 0.8957], ["B", 0.5586, 0.2267, 0.7683], ["O", 0.0922, 0.4308, 0.6162], ["B", 0.864, 0.6091, 0.8833], ["O", 0.0386, 0.2526, 0.7235], ["O", 0.382, 0.0897, 0.8455], ["O", 0.6042, 0.7986, 0.9647], ["O", 0.2656, 0.2844, 0.7271], ["O", 0.4478, 0.3751, 0.6753], ["B", 0.4281, 0.3453, 0.6518], ["O", 0.654, 0.0723, 0.9308], ["O", 0.4403, 0.952, 0.7114], ["O", 0.9031, 0.8323, 0.6163], ["Ba", 0.2487, 0.7266, 0.7375], ["O", 0.2085, 0.5132, 0.9016], ["O", 0.2181, 0.0067, 0.5674], ["B", 0.1765, 0.3415, 0.7296], ["O", 0.2762, 0.2624, 0.8004], ["O", 0.6752, 0.3031, 0.5777], ["O", 0.0913, 0.1783, 0.8741], ["Ba", 0.0896, 0.9487, 0.8858], ["O", 0.582, 0.9425, 0.6747], ["Ba", 0.1624, 0.0847, 0.6104], ["O", 0.998, 0.6395, 0.888], ["B", 0.4093, 0.3231, 0.7911], ["B", 0.5437, 0.971, 0.9408], ["O", 0.9514, 0.6358, 0.8282], ["O", 0.3527, 0.1242, 0.9645], ["O", 0.4677, 0.4676, 0.9647], ["B", 0.7057, 0.3652, 0.6643], ["O", 0.9471, 0.4088, 0.7825], ["Ba", 0.4167, 0.1814, 0.7087], ["O", 0.2188, 0.8701, 0.9651], ["B", 0.8982, 0.8236, 0.5904], ["O", 0.1252, 0.789, 0.7695], ["B", 0.169, 0.9039, 0.6535], ["B", 0.3312, 0.5151, 0.9034], ["O", 0.0297, 0.1982, 0.6314], ["B", 0.8526, 0.8172, 0.7369], ["Ba", 0.6526, 0.2052, 0.8268], ["Ba", 0.649, 0.9217, 0.781], ["Ba", 0.8212, 0.7423, 0.6801], ["O", 0.9424, 0.8539, 0.926], ["B", 0.1027, 0.3378, 0.6349], ["O", 0.4873, 0.4622, 0.7862], ["B", 0.5407, 0.8195, 0.6558], ["O", 0.5905, 0.2992, 0.7456], ["Ba", 0.2382, 0.8677, 0.814], ["O", 0.9747, 0.9749, 0.9648], ["B", 0.4344, 0.1117, 0.8704], ["Ba", 0.0772, 0.0777, 0.7632], ["Ba", 0.0937, 0.1586, 0.683], ["Ba", 0.8334, 0.2678, 0.7423], ["B", 0.3387, 0.9957, 0.9633], ["O", 0.0321, 0.4935, 0.5776], ["O", 0.6945, 0.0253, 0.7099], ["O", 0.8176, 0.1892, 0.5764], ["Ba", 0.326, 0.3097, 0.8583], ["O", 0.2131, 0.356, 0.9625], ["O", 0.2258, 0.4749, 0.7376], ["O", 0.3631, 0.1365, 0.8897], ["O", 0.4716, 0.9947, 0.9635], ["Ba", 0.5004, 0.5466, 0.7404], ["O", 0.4315, 0.5655, 0.8846], ["B", 0.494, 0.83, 0.5784], ["O", 0.8381, 0.8463, 0.7625], ["O", 0.7237, 0.338, 0.965], ["Ba", 0.6004, 0.2788, 0.9183], ["O", 0.5565, 0.7157, 0.6638], ["O", 0.7734, 0.9377, 0.8847], ["O", 0.8676, 0.6996, 0.5779], ["O", 0.6203, 0.8303, 0.5774], ["O", 0.2424, 0.0416, 0.6626], ["O", 0.7845, 0.4899, 0.6574], ["O", 0.9489, 0.9187, 0.7205], ["O", 0.8269, 0.0027, 0.6719], ["Ba", 0.9875, 0.6347, 0.6218], ["Ba", 0.9047, 0.047, 0.8399], ["B", 0.4729, 0.7589, 0.9557], ["O", 0.9494, 0.3018, 0.8227], ["B", 0.3444, 0.4282, 0.9516], ["O", 0.9227, 0.1797, 0.7827], ["O", 0.4684, 0.234, 0.7869], ["O", 0.4716, 0.83, 0.9328], ["O", 0.372, 0.7005, 0.5777], ["O", 0.651, 0.9829, 0.8275], ["B", 0.5537, 0.9684, 0.7017], ["B", 0.938, 0.7335, 0.8417], ["B", 0.7261, 0.9973, 0.6849], ["O", 0.7676, 0.6814, 0.7279], ["Ba", 0.5317, 0.8626, 0.8685], ["O", 0.8513, 0.6949, 0.8639], ["O", 0.5059, 0.8465, 0.6326], ["O", 0.612, 0.1423, 0.7746], ["O", 0.2784, 0.6743, 0.8292], ["O", 0.009, 0.8722, 0.8352], ["B", 0.9403, 0.2972, 0.7963], ["O", 0.4903, 0.9528, 0.5763], ["O", 0.435, 0.7208, 0.7631], ["Ba", 0.7883, 0.0121, 0.6154], ["O", 0.8633, 0.7184, 0.9642], ["Ba", 0.1179, 0.6331, 0.9304], ["Ba", 0.4701, 0.0674, 0.6296], ["Ba", 0.6738, 0.6966, 0.9129], ["O", 0.6264, 0.2416, 0.6721], ["O", 0.1532, 0.3568, 0.5778], ["O", 0.3674, 0.4618, 0.9256], ["O", 0.4134, 0.3226, 0.6276]]}, "structure_after_r2scan": {"lattice_angstrom": [[9.567, 5.524, 0.0], [-9.567, 5.524, 0.0], [0.0, 0.0, 51.748]], "sites_fractional": [["Ga", 0.0027, 0.501, 0.5431], ["Ga", 0.1765, 0.8569, 0.5429], ["Ga", 0.9954, 0.9931, 0.5437], ["Ga", 0.1608, 0.3337, 0.5426], ["Ga", 0.3328, 0.6698, 0.5423], ["Ga", 0.3189, 0.145, 0.5425], ["Ga", 0.4988, 0.4984, 0.5364], ["Ga", 0.6662, 0.8351, 0.5425], ["Ga", 0.5031, 0.9968, 0.5414], ["Ga", 0.6682, 0.3278, 0.5436], ["Ga", 0.8403, 0.669, 0.543], ["Ga", 0.8307, 0.1696, 0.5423], ["N", 0.1675, 0.676, 0.5317], ["N", 0.3452, 0.0014, 0.5269], ["N", 0.1616, 0.1666, 0.5311], ["N", 0.3312, 0.5001, 0.5302], ["N", 0.5005, 0.8296, 0.5282], ["N", 0.494, 0.3259, 0.5325], ["N", 0.6691, 0.6666, 0.5307], ["N", 0.8323, 0.0016, 0.5304], ["N", 0.6646, 0.1645, 0.5288], ["N", 0.8334, 0.4991, 0.531], ["N", 0.0017, 0.8342, 0.5291], ["N", 0.9985, 0.3347, 0.5291], ["Ga", 0.1666, 0.669, 0.4931], ["Ga", 0.335, 0.9993, 0.4908], ["Ga", 0.165, 0.1663, 0.4928], ["Ga", 0.331, 0.5002, 0.4916], ["Ga", 0.5001, 0.8335, 0.4916], ["Ga", 0.4993, 0.3295, 0.4924], ["Ga", 0.6693, 0.6692, 0.4919], ["Ga", 0.8335, 0.0009, 0.4927], ["Ga", 0.6661, 0.1655, 0.4919], ["Ga", 0.8339, 0.5, 0.4929], ["Ga", 0.0009, 0.834, 0.492], ["Ga", 0.999, 0.3332, 0.492], ["N", 0.0, 0.5, 0.4796], ["N", 0.1667, 0.8333, 0.4796], ["N", 0.0, 0.0, 0.4796], ["N", 0.1667, 0.3333, 0.4796], ["N", 0.3333, 0.6667, 0.4796], ["N", 0.3333, 0.1667, 0.4796], ["N", 0.5, 0.5, 0.4796], ["N", 0.6667, 0.8333, 0.4796], ["N", 0.5, 0.0, 0.4796], ["N", 0.6667, 0.3333, 0.4796], ["N", 0.8333, 0.6667, 0.4796], ["N", 0.8333, 0.1667, 0.4796], ["Ga", 0.0, 0.5, 0.4418], ["Ga", 0.1667, 0.8333, 0.4418], ["Ga", 0.0, 0.0, 0.4418], ["Ga", 0.1667, 0.3333, 0.4418], ["Ga", 0.3333, 0.6667, 0.4418], ["Ga", 0.3333, 0.1667, 0.4418], ["Ga", 0.5, 0.5, 0.4418], ["Ga", 0.6667, 0.8333, 0.4418], ["Ga", 0.5, 0.0, 0.4418], ["Ga", 0.6667, 0.3333, 0.4418], ["Ga", 0.8333, 0.6667, 0.4418], ["Ga", 0.8333, 0.1667, 0.4418], ["N", 0.1667, 0.6667, 0.4294], ["N", 0.3333, 1.0, 0.4294], ["N", 0.1667, 0.1667, 0.4294], ["N", 0.3333, 0.5, 0.4294], ["N", 0.5, 0.8333, 0.4294], ["N", 0.5, 0.3333, 0.4294], ["N", 0.6667, 0.6667, 0.4294], ["N", 0.8333, 1.0, 0.4294], ["N", 0.6667, 0.1667, 0.4294], ["N", 0.8333, 0.5, 0.4294], ["N", 0.0, 0.8333, 0.4294], ["N", 1.0, 0.3333, 0.4294], ["Ga", 0.1667, 0.6667, 0.3916], ["Ga", 0.3333, 1.0, 0.3916], ["Ga", 0.1667, 0.1667, 0.3916], ["Ga", 0.3333, 0.5, 0.3916], ["Ga", 0.5, 0.8333, 0.3916], ["Ga", 0.5, 0.3333, 0.3916], ["Ga", 0.6667, 0.6667, 0.3916], ["Ga", 0.8333, 1.0, 0.3916], ["Ga", 0.6667, 0.1667, 0.3916], ["Ga", 0.8333, 0.5, 0.3916], ["Ga", 0.0, 0.8333, 0.3916], ["Ga", 1.0, 0.3333, 0.3916], ["N", 0.0, 0.5, 0.3793], ["N", 0.1667, 0.8333, 0.3793], ["N", 0.0, 0.0, 0.3793], ["N", 0.1667, 0.3333, 0.3793], ["N", 0.3333, 0.6667, 0.3793], ["N", 0.3333, 0.1667, 0.3793], ["N", 0.5, 0.5, 0.3793], ["N", 0.6667, 0.8333, 0.3793], ["N", 0.5, 0.0, 0.3793], ["N", 0.6667, 0.3333, 0.3793], ["N", 0.8333, 0.6667, 0.3793], ["N", 0.8333, 0.1667, 0.3793], ["Ga", 0.0, 0.5, 0.3414], ["Ga", 0.1667, 0.8333, 0.3414], ["Ga", 0.0, 0.0, 0.3414], ["Ga", 0.1667, 0.3333, 0.3414], ["Ga", 0.3333, 0.6667, 0.3414], ["Ga", 0.3333, 0.1667, 0.3414], ["Ga", 0.5, 0.5, 0.3414], ["Ga", 0.6667, 0.8333, 0.3414], ["Ga", 0.5, 0.0, 0.3414], ["Ga", 0.6667, 0.3333, 0.3414], ["Ga", 0.8333, 0.6667, 0.3414], ["Ga", 0.8333, 0.1667, 0.3414], ["N", 0.1667, 0.6667, 0.3291], ["N", 0.3333, 1.0, 0.3291], ["N", 0.1667, 0.1667, 0.3291], ["N", 0.3333, 0.5, 0.3291], ["N", 0.5, 0.8333, 0.3291], ["N", 0.5, 0.3333, 0.3291], ["N", 0.6667, 0.6667, 0.3291], ["N", 0.8333, 1.0, 0.3291], ["N", 0.6667, 0.1667, 0.3291], ["N", 0.8333, 0.5, 0.3291], ["N", 0.0, 0.8333, 0.3291], ["N", 1.0, 0.3333, 0.3291], ["H", 0.3333, 1.0, 0.3094], ["H", 0.1667, 0.1667, 0.3094], ["H", 0.3333, 0.5, 0.3094], ["H", 0.5, 0.8333, 0.3094], ["H", 0.6667, 0.6667, 0.3094], ["H", 0.6667, 0.1667, 0.3094], ["H", 0.8333, 0.5, 0.3094], ["H", 0.0, 0.8333, 0.3094], ["H", 1.0, 0.3333, 0.3094], ["Ga", 0.9966, 0.5023, 0.0014], ["Ga", 0.1681, 0.8344, 0.0002], ["Ga", 0.0007, 0.999, 0.9993], ["Ga", 0.1744, 0.3389, 0.9978], ["Ga", 0.3342, 0.6663, 0.0021], ["Ga", 0.3352, 0.1673, 0.9992], ["Ga", 0.4961, 0.4981, 0.9986], ["Ga", 0.6591, 0.8286, 0.999], ["Ga", 0.4995, 0.0002, 0.0013], ["Ga", 0.675, 0.3406, 0.998], ["Ga", 0.837, 0.6765, 0.998], ["Ga", 0.8346, 0.1662, 0.0061], ["N", 0.1663, 0.6671, 0.0124], ["N", 0.3352, 0.0014, 0.0135], ["N", 0.1679, 0.1689, 0.011], ["N", 0.3339, 0.5003, 0.0136], ["N", 0.5, 0.8368, 0.0135], ["N", 0.5041, 0.3333, 0.0109], ["N", 0.6643, 0.6657, 0.0113], ["N", 0.8291, 0.9959, 0.0121], ["N", 0.6674, 0.1685, 0.012], ["N", 0.8325, 0.508, 0.0127], ["N", 0.0045, 0.8365, 0.0128], ["N", 0.0035, 0.3338, 0.0119], ["Ga", 0.1669, 0.6676, 0.0502], ["Ga", 0.3329, 0.0001, 0.0504], ["Ga", 0.1672, 0.1672, 0.0492], ["Ga", 0.3338, 0.4996, 0.0504], ["Ga", 0.5004, 0.8339, 0.0506], ["Ga", 0.5006, 0.3335, 0.0491], ["Ga", 0.6662, 0.6657, 0.0492], ["Ga", 0.8325, 0.9972, 0.0504], ["Ga", 0.665, 0.1672, 0.0505], ["Ga", 0.8323, 0.5018, 0.0499], ["Ga", 0.0004, 0.833, 0.0499], ["Ga", 0.0031, 0.3351, 0.0504], ["N", 0.0, 0.5, 0.0626], ["N", 0.1667, 0.8333, 0.0626], ["N", 0.0, 0.0, 0.0626], ["N", 0.1667, 0.3333, 0.0626], ["N", 0.3333, 0.6667, 0.0626], ["N", 0.3333, 0.1667, 0.0626], ["N", 0.5, 0.5, 0.0626], ["N", 0.6667, 0.8333, 0.0626], ["N", 0.5, 0.0, 0.0626], ["N", 0.6667, 0.3333, 0.0626], ["N", 0.8333, 0.6667, 0.0626], ["N", 0.8333, 0.1667, 0.0626], ["Ga", 0.0, 0.5, 0.1004], ["Ga", 0.1667, 0.8333, 0.1004], ["Ga", 0.0, 0.0, 0.1004], ["Ga", 0.1667, 0.3333, 0.1004], ["Ga", 0.3333, 0.6667, 0.1004], ["Ga", 0.3333, 0.1667, 0.1004], ["Ga", 0.5, 0.5, 0.1004], ["Ga", 0.6667, 0.8333, 0.1004], ["Ga", 0.5, 0.0, 0.1004], ["Ga", 0.6667, 0.3333, 0.1004], ["Ga", 0.8333, 0.6667, 0.1004], ["Ga", 0.8333, 0.1667, 0.1004], ["N", 0.1667, 0.6667, 0.1127], ["N", 0.3333, 1.0, 0.1127], ["N", 0.1667, 0.1667, 0.1127], ["N", 0.3333, 0.5, 0.1127], ["N", 0.5, 0.8333, 0.1127], ["N", 0.5, 0.3333, 0.1127], ["N", 0.6667, 0.6667, 0.1127], ["N", 0.8333, 1.0, 0.1127], ["N", 0.6667, 0.1667, 0.1127], ["N", 0.8333, 0.5, 0.1127], ["N", 0.0, 0.8333, 0.1127], ["N", 1.0, 0.3333, 0.1127], ["Ga", 0.1667, 0.6667, 0.1506], ["Ga", 0.3333, 1.0, 0.1506], ["Ga", 0.1667, 0.1667, 0.1506], ["Ga", 0.3333, 0.5, 0.1506], ["Ga", 0.5, 0.8333, 0.1506], ["Ga", 0.5, 0.3333, 0.1506], ["Ga", 0.6667, 0.6667, 0.1506], ["Ga", 0.8333, 1.0, 0.1506], ["Ga", 0.6667, 0.1667, 0.1506], ["Ga", 0.8333, 0.5, 0.1506], ["Ga", 0.0, 0.8333, 0.1506], ["Ga", 1.0, 0.3333, 0.1506], ["N", 0.0, 0.5, 0.1629], ["N", 0.1667, 0.8333, 0.1629], ["N", 0.0, 0.0, 0.1629], ["N", 0.1667, 0.3333, 0.1629], ["N", 0.3333, 0.6667, 0.1629], ["N", 0.3333, 0.1667, 0.1629], ["N", 0.5, 0.5, 0.1629], ["N", 0.6667, 0.8333, 0.1629], ["N", 0.5, 0.0, 0.1629], ["N", 0.6667, 0.3333, 0.1629], ["N", 0.8333, 0.6667, 0.1629], ["N", 0.8333, 0.1667, 0.1629], ["Ga", 0.0, 0.5, 0.2008], ["Ga", 0.1667, 0.8333, 0.2008], ["Ga", 0.0, 0.0, 0.2008], ["Ga", 0.1667, 0.3333, 0.2008], ["Ga", 0.3333, 0.6667, 0.2008], ["Ga", 0.3333, 0.1667, 0.2008], ["Ga", 0.5, 0.5, 0.2008], ["Ga", 0.6667, 0.8333, 0.2008], ["Ga", 0.5, 0.0, 0.2008], ["Ga", 0.6667, 0.3333, 0.2008], ["Ga", 0.8333, 0.6667, 0.2008], ["Ga", 0.8333, 0.1667, 0.2008], ["N", 0.1667, 0.6667, 0.2131], ["N", 0.3333, 1.0, 0.2131], ["N", 0.1667, 0.1667, 0.2131], ["N", 0.3333, 0.5, 0.2131], ["N", 0.5, 0.8333, 0.2131], ["N", 0.5, 0.3333, 0.2131], ["N", 0.6667, 0.6667, 0.2131], ["N", 0.8333, 1.0, 0.2131], ["N", 0.6667, 0.1667, 0.2131], ["N", 0.8333, 0.5, 0.2131], ["N", 0.0, 0.8333, 0.2131], ["N", 1.0, 0.3333, 0.2131], ["H", 0.3333, 1.0, 0.2328], ["H", 0.1667, 0.1667, 0.2328], ["H", 0.3333, 0.5, 0.2328], ["H", 0.5, 0.8333, 0.2328], ["H", 0.6667, 0.6667, 0.2328], ["H", 0.6667, 0.1667, 0.2328], ["H", 0.8333, 0.5, 0.2328], ["H", 0.0, 0.8333, 0.2328], ["H", 1.0, 0.3333, 0.2328], ["O", 0.5796, 0.167, 0.8698], ["O", 0.7069, 0.1999, 0.6155], ["B", 0.8571, 0.3914, 0.9533], ["O", 0.2078, 0.3973, 0.6517], ["Ba", 0.8818, 0.6287, 0.7812], ["O", 0.3539, 0.6767, 0.9672], ["O", 0.0468, 0.7707, 0.6665], ["B", 0.0874, 0.4202, 0.5896], ["O", 0.9761, 0.4885, 0.9671], ["O", 0.1932, 0.8626, 0.6295], ["Ba", 0.4001, 0.5592, 0.6216], ["O", 0.9333, 0.9427, 0.5774], ["Ba", 0.8753, 0.0996, 0.9136], ["B", 0.9106, 0.8549, 0.9516], ["Ba", 0.3068, 0.5256, 0.7968], ["B", 0.7295, 0.2309, 0.5904], ["Ba", 0.0635, 0.5099, 0.8514], ["O", 0.8772, 0.3568, 0.9298], ["O", 0.7826, 0.5483, 0.8912], ["B", 0.5273, 0.1995, 0.7654], ["O", 0.0912, 0.4276, 0.6163], ["B", 0.906, 0.6476, 0.8822], ["O", 0.0421, 0.3021, 0.7185], ["O", 0.3523, 0.0345, 0.8511], ["O", 0.609, 0.8198, 0.9646], ["O", 0.2206, 0.2441, 0.729], ["O", 0.4219, 0.3436, 0.6802], ["B", 0.4124, 0.3244, 0.6562], ["O", 0.6192, 0.0799, 0.9263], ["O", 0.4198, 0.9176, 0.7123], ["O", 0.8959, 0.8227, 0.6167], ["Ba", 0.2382, 0.6797, 0.7375], ["O", 0.1999, 0.4763, 0.892], ["O", 0.2179, 0.0059, 0.5679], ["B", 0.1584, 0.3282, 0.7327], ["O", 0.2778, 0.2588, 0.8046], ["O", 0.6719, 0.3027, 0.5779], ["O", 0.0512, 0.12, 0.879], ["Ba", 0.1247, 0.9529, 0.8937], ["O", 0.5627, 0.9141, 0.6755], ["Ba", 0.1601, 0.0716, 0.6132], ["O", 0.0357, 0.67, 0.8889], ["B", 0.4025, 0.3007, 0.7926], ["B", 0.5254, 0.976, 0.9389], ["O", 0.9616, 0.6498, 0.8291], ["O", 0.3381, 0.1214, 0.9647], ["O", 0.4591, 0.4724, 0.9642], ["B", 0.688, 0.341, 0.6687], ["O", 0.8988, 0.3828, 0.7875], ["Ba", 0.3642, 0.126, 0.7106], ["O", 0.2111, 0.8685, 0.9648], ["B", 0.8946, 0.817, 0.5909], ["O", 0.1251, 0.7629, 0.7673], ["B", 0.1541, 0.8813, 0.6545], ["B", 0.3223, 0.4895, 0.8999], ["O", 0.0291, 0.1943, 0.6306], ["B", 0.8482, 0.8166, 0.7386], ["Ba", 0.6574, 0.2107, 0.8213], ["Ba", 0.648, 0.9176, 0.777], ["Ba", 0.8142, 0.736, 0.683], ["O", 0.91, 0.865, 0.9258], ["B", 0.1076, 0.3338, 0.634], ["O", 0.5006, 0.4362, 0.7884], ["B", 0.5361, 0.7992, 0.6556], ["O", 0.5543, 0.2778, 0.7435], ["Ba", 0.2474, 0.8719, 0.8099], ["O", 0.965, 0.981, 0.9653], ["B", 0.4391, 0.1235, 0.87], ["Ba", 0.0762, 0.0749, 0.7702], ["Ba", 0.0746, 0.1589, 0.685], ["Ba", 0.8222, 0.2724, 0.7422], ["B", 0.3295, 0.9956, 0.9633], ["O", 0.0307, 0.4917, 0.5778], ["O", 0.6794, 0.017, 0.7096], ["O", 0.8129, 0.1866, 0.5769], ["Ba", 0.2717, 0.2767, 0.857], ["O", 0.2059, 0.3701, 0.963], ["O", 0.2165, 0.4339, 0.7501], ["O", 0.3808, 0.1676, 0.8891], ["O", 0.4631, 0.9969, 0.9638], ["Ba", 0.4946, 0.5066, 0.7407], ["O", 0.4251, 0.4999, 0.8844], ["B", 0.4927, 0.8254, 0.5786], ["O", 0.8436, 0.8444, 0.7647], ["O", 0.7237, 0.3406, 0.9643], ["Ba", 0.6219, 0.3114, 0.9129], ["O", 0.5536, 0.6959, 0.6631], ["O", 0.7126, 0.91, 0.8825], ["O", 0.8627, 0.6935, 0.578], ["O", 0.6192, 0.8257, 0.5774], ["O", 0.2247, 0.0189, 0.6637], ["O", 0.7689, 0.4669, 0.6626], ["O", 0.9325, 0.9203, 0.7214], ["O", 0.8116, 0.9967, 0.6713], ["Ba", 0.9692, 0.6125, 0.6247], ["Ba", 0.8685, 0.0069, 0.8427], ["B", 0.4754, 0.7698, 0.9557], ["O", 0.9576, 0.2777, 0.8225], ["B", 0.3374, 0.4472, 0.9519], ["O", 0.9115, 0.1746, 0.7798], ["O", 0.4266, 0.1903, 0.784], ["O", 0.4631, 0.833, 0.933], ["O", 0.3711, 0.6957, 0.5777], ["O", 0.6274, 0.977, 0.8234], ["B", 0.5363, 0.9452, 0.7025], ["B", 0.9595, 0.7624, 0.8391], ["B", 0.7094, 0.9856, 0.6849], ["O", 0.7654, 0.6775, 0.7304], ["Ba", 0.4852, 0.8689, 0.8623], ["O", 0.9071, 0.7528, 0.8648], ["O", 0.5074, 0.8311, 0.6322], ["O", 0.5894, 0.1231, 0.771], ["O", 0.2819, 0.6802, 0.8304], ["O", 0.0085, 0.885, 0.8259], ["B", 0.9281, 0.2807, 0.7966], ["O", 0.489, 0.9481, 0.5764], ["O", 0.444, 0.6986, 0.7613], ["Ba", 0.7867, 0.0095, 0.6159], ["O", 0.8526, 0.7247, 0.964], ["Ba", 0.1377, 0.5943, 0.9277], ["Ba", 0.4618, 0.0448, 0.634], ["Ba", 0.6631, 0.6938, 0.9053], ["O", 0.6062, 0.2152, 0.6751], ["O", 0.1557, 0.3584, 0.5778], ["O", 0.3532, 0.504, 0.9276], ["O", 0.4109, 0.3075, 0.6318]]}, "definitions": "The barrier for holes is the channel's valence edge less the insulator's, and that for electrons is the insulator's conduction edge less the channel's. By our own rule, the glass's valence edge passes over one filled level for every 20 anions, which in oxides usually puts it 0.2 to 0.7 eV under the highest, and with nitrogen can put it further. Its conduction edge passes over up to as many empty levels that are spread over fewer than ten atoms.", "run_times": ["r²SCAN and HSE06 on the channel's crystal (4 atoms): 11 s on 16 vCPUs (Intel Xeon).", "melt, quench and vibrations of the glass with PET-MAD, 6 runs (108 atoms): 2,261 to 2,433 s each on 4 vCPUs (AMD EPYC).", "r²SCAN relaxation of the glass in the DFT code, 6 runs (108 atoms): 517 to 604 s each on 16 vCPUs (AMD EPYC).", "levels of the glass in the DFT code, once with HSE06 and twice with dielectric-dependent PBE0, 6 runs (108 atoms): 249 to 600 s each on 16 vCPUs (AMD EPYC, Intel Xeon).", "melt and quench of the insulator on the channel with PET-MAD, 10 runs (294 atoms): 1,033 to 1,606 s each on 16 vCPUs (AMD EPYC).", "r²SCAN relaxation of the stack in the DFT code, 10 runs (384 atoms): 572 to 1,933 s each on 16 vCPUs (AMD EPYC, Intel Xeon)."]}